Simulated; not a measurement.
{"formula": "SrTeSe2", "space_group": "Pm", "property": "large polarons", "method": {"name": "r²SCAN+rVV10, by Fröhlich's model and Feynman's solution of it, from the band masses, the Born charges and the vibrations at Γ, with the response to a field in r²SCAN", "program": "dft", "known_error": "In our tests on six simple semiconductors and halides, the electrons' coupling lay within 20% of the value that follows from measurements in five (listed by Devreese, arXiv:cond-mat/0004497) and was half of it in CuCl (whose measured phonon we took from memory), and holes, edges of d or f bands and compounds of Pb, Bi or Po weren't tested."}, "notes": ["Spin–orbit coupling is left out. Where an edge is made of the levels of Te or Se, other than s levels, it can change that carrier's mass severalfold, and the other values change with the mass.", "Masses are in electron masses, at the polar phonons' energy from each band edge, and α is the Fröhlich coupling. The model leaves out short-range forces, which can trap a carrier whatever its α.", "Here k is in the reciprocal vectors of the cell that is given.", "The remaining notes are on the crystal's structure and ground state.", "Without spin–orbit coupling, a narrow gap in r²SCAN+rVV10 of a compound of Sb, Te, Hg or Tl can be too wide as well as too narrow.", "With spin–orbit coupling a gap in r²SCAN+rVV10 is usually too narrow, so it needn't be nearer the real one than the gap without."], "caution": "Some of these results are doubtful; see the notes after them.", "structure": {"cell": {"a": 4.434, "b": 7.746, "c": 7.077, "beta": 92.34}, "sites": [["Sr", "1a", 0, 0, 0], ["Sr", "1b", 0.0126, 0.5, 0.3013], ["Te", "1a", 0.2559, 0, 0.4734], ["Te", "1b", 0.3258, 0.5, 0.8731], ["Se", "2c", -0.0094, 0.25, 0.6492], ["Se", "2c", 0.5133, 0.2546, 0.1405]], "relaxed_in": "r²SCAN+rVV10", "starting_structure": "a calculated one from the Alexandria database"}, "values": {"electron_frohlich_coupling": 0.829, "electron_polaron_binding_meV": 14, "electron_polaron_mass_m_e": 0.3, "hole_frohlich_coupling": 1.14, "hole_polaron_binding_meV": 20, "hole_polaron_mass_m_e": 0.62, "mean_longitudinal_polar_phonon_meV": 17}, "ground_state": {"method": "r²SCAN+rVV10", "program": "dft", "energy_above_hull_meV_per_atom": 56, "magnetic_order": "none"}, "notes_on_the_results": {"notes": ["ε∞ is 11.31 and ε₀ is 28.2, and 1/ε∞ − 1/ε₀, as a mean over directions, is 0.0526. The longitudinal polar modes that screen most lie between 6 and 24 meV. One mean stands for them only roughly.", "Electrons, at a point near k = (0.17, 0, 0.03): the conductivity mass is 0.26, and α uses ⟨√m⟩² = 0.28. Summed over the polar modes, α is 0.83, and with a mean phonon of 17 meV the length √(ħ/2mω) is 28.3 Å. The polaron is bound by 14.2 meV, and its mass is 0.30. By direction and band, the masses run from about 0.17 to 0.69 or more, so one mass stands for them only roughly.", "Holes, at a point near k = (0.34, 0, −0.19): the conductivity mass is 0.49, and α uses ⟨√m⟩² = 0.54. Summed over the polar modes, α is 1.14, and with a mean phonon of 17 meV the length √(ħ/2mω) is 20.3 Å. The polaron is bound by 19.7 meV, and its mass is 0.62. With the band's anisotropy, the coupling is taken to add to the polaron's mass as α = 1.28 would in a round band. By direction and band, the masses run from about 0.34 to 1.5 or more, so one mass stands for them only roughly.", "With so narrow a calculated gap, ε∞ and a light band's mass can be far off, and the polarons' values with them."]}, "run_times": {"this_property": ["r²SCAN+rVV10 finite-difference Γ-point phonons with their ground state (8 atoms, 90 k-points): 2.2 min on 16 vCPUs (Intel Xeon).", "r²SCAN DFPT permittivity and Born charges with their ground state (8 atoms, 90 k-points, 420-point k-mesh for the density and further k-points of its own for the field's response): 77 s on 16 vCPUs (AMD EPYC).", "r²SCAN+rVV10 single point with band energies, 2 runs (8 atoms, 90 k-points, bands at 197 k-points): 23 to 33 s each on 16 vCPUs (Intel Xeon).", "r²SCAN+rVV10 single point with band energies, 2 runs (8 atoms, 90 k-points, bands at 1 k-point): 17 to 28 s each on 4 vCPUs (Intel Xeon).", "Together these used 73 vCPU-minutes."]}}